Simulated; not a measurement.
{"material": "amorphous SiO₂/largely crystalline HfO₂ with an oxide layer of 50% Nb and 50% Tm", "family": "dipole layers between amorphous silica and largely crystalline hafnia", "design": {"dopant": "Tm", "codopant": "Nb", "share": 50}, "added_cations_1e14_per_cm2": {"Nb": 3.63, "Tm": 3.63}, "method": "Learned potentials made this structure. NEP89 quenched the two films, and PET-MAD relaxed them, and then, with every mass set to 25 u, melted the middle of the stack at 5000 K, held it at 3200 K for 4.5 ps, cooled it to 1400 K in 9 ps and then to 100 K, and relaxed it. r²SCAN in our DFT code at 500 eV (PAW, Γ point, dipole correction) then relaxed it for up to 12 steps, towards 0.12 eV/Å. Atoms tagged 0 stayed where the potentials put them, and those tagged 2 moved as one body. The undoped stacks' and crystalline oxides' values were calculated beforehand in our DFT code, with the same PAW files. A threshold shift is the vacuum step of a blank, which is the same stack with a layer of HfO₂, less this stack's. The learned potential is poor for open 4f shells, so it melted Lu in place of Tm, and only the DFT relaxation tells the two apart. There Tm is trivalent, with its 4f electrons held in the core, so their levels are left out of the gap.", "check_against_measurements": "This method missed its check: for six elements, differences between mean shifts were 0.32 V off, where 0.25 was allowed and predicting no change gives 0.44. That supports a large change's direction, and not its size. The other quantities are unchecked. No measured shift was compared for Nb. No measured shift was compared for Tm.", "limits": "There is no silicon channel, gate metal or fixed charge, and the layer was put at the interface by hand. The potentials have no explicit long-range electrostatics. PET-MAD's energies favour large dipoles more than r²SCAN's do, so it probably exaggerates differences between layers. The slab's free faces can set its gap. The melt's height is fixed by an assumed volume for each oxide, which the added thickness mostly repeats.", "note": "This is one small glass. Its step scatters from glass to glass by 0.6 to 1.2 V, depending on the layer, so only the mean of many is a prediction. A state's shares are as our DFT code divides it among the atoms, and another division would give other shares.", "caution": "Some of these results are doubtful; see the notes after them.", "zero_of_the_shifts": "The blank only adds HfO₂ to HfO₂, which should shift nothing, yet its vacuum step lies 0.26 ± 0.05 V from that of the stack with no layer, for an unknown cause. So the zero of these shifts is unsure by about that much, and those from the blank were mostly more negative than the measured ones. This layer's mean shift is negative from the blank and positive from the stack with no layer, so the calculation doesn't show which way it moves a threshold.", "threshold_shift_of_all_cells_V": {"mean": -0.153, "standard_error": 0.073, "cells": 128, "mean_from_the_stack_with_no_layer": 0.112}, "r2SCAN": {"vacuum_step_hafnia_less_silica_eV": -1.024, "slab_gap_eV": 3.463, "highest_filled_state_shares": {"Si": 0.0, "O": 0.95, "Hf": 0.05, "Nb": 0.0, "Tm": 0.0}, "lowest_empty_state_shares": {"Si": 0.0, "O": 0.32, "Hf": 0.05, "Nb": 0.62, "Tm": 0.01}, "threshold_shift_V": -0.997, "largest_force_left_eV_per_angstrom": 0.086, "dopants": {"Nb": {"effective_coordination_number": 4.49, "oxygen_bond_angstrom": 1.911, "share_of_its_oxygens_on_Si": 0.16, "share_of_its_oxygens_on_Hf": 0.53}, "Tm": {"effective_coordination_number": 5.39, "oxygen_bond_angstrom": 2.208, "share_of_its_oxygens_on_Si": 0.29, "share_of_its_oxygens_on_Hf": 0.52}}, "Si_O_Si_bridges": 42, "oxygens_on_one_Si": 12, "O_O_bonds": 0}, "structure_from_the_learned_potentials": {"cell_angstrom": [10.5, 10.5, 29.0], "elements": "Si O O Si O O Si O O O O O O O O O O O Si Si O Si O O O O Si Si O O Si O O Si Si O Si O Si Si O O O O Si Si O O O O O O O Si Si O O O Si Si Si O O Si O O O Si O O O Si O Hf Hf O Hf O O O Hf O O Hf O O O O O O Hf Hf Hf O O O O Hf O Hf Hf O O Hf Hf O O Hf O Hf Hf O Hf O Hf O Hf O O O O O Hf O O Hf O O O Hf O O O O O O O O O O O Hf O Hf O Nb O Nb O Tm O O O O O Tm Tm Nb O O O O O O Tm Nb O O", "tags": "110110010111001001101111011001000100010100000111100100100011011010001010111222122112212221121211222211121221122221121111221122121121211221221112111111111111111111111111", "positions_angstrom": [[4.604, 7.19, 12.596], [3.528, 6.825, 9.414], [6.627, 9.704, 5.151], [0.096, 1.243, 10.84], [5.953, 1.941, 15.26], [6.718, 4.893, 7.344], [4.509, 2.993, 8.058], [5.881, 2.931, 8.914], [7.6, 8.615, 7.442], [10.074, 4.166, 12.846], [7.063, 8.372, 10.19], [1.156, 1.768, 11.951], [5.556, 5.339, 5.007], [1.045, 4.351, 5.668], [3.943, 9.576, 9.52], [8.348, 3.036, 8.008], [1.243, 9.675, 5.282], [7.555, 4.624, 9.951], [3.174, 8.246, 10.088], [0.204, 8.68, 6.058], [4.286, 5.658, 12.843], [9.142, 10.159, 12.983], [3.708, 8.048, 11.574], [1.56, 8.41, 9.956], [4.457, 6.346, 7.127], [9.448, 0.41, 11.587], [7.539, 7.808, 11.654], [7.862, 9.688, 6.227], [9.864, 2.401, 5.971], [10.165, 5.073, 9.59], [4.021, 10.445, 8.167], [7.293, 3.114, 5.559], [2.915, 6.08, 5.034], [0.505, 3.694, 9.5], [3.371, 5.82, 8.19], [4.822, 3.277, 6.478], [7.117, 3.914, 8.588], [0.746, 0.319, 9.663], [1.555, 5.878, 5.924], [8.752, 5.709, 9.99], [3.652, 4.265, 8.607], [3.831, 10.454, 5.047], [1.917, 5.953, 7.505], [3.85, 1.557, 8.257], [6.113, 4.17, 6.006], [3.563, 10.458, 19.426], [8.503, 6.718, 8.765], [3.213, 7.254, 16.538], [6.198, 7.433, 12.438], [1.891, 1.73, 5.9], [5.171, 9.845, 7.186], [1.667, 4.006, 10.629], [8.015, 0.734, 6.716], [0.844, 2.901, 6.404], [3.776, 9.417, 14.521], [9.223, 9.119, 5.549], [2.683, 10.059, 7.332], [0.941, 3.118, 8.018], [0.421, 9.298, 9.218], [8.114, 8.263, 8.935], [2.395, 0.167, 5.845], [0.284, 4.615, 15.804], [6.219, 7.823, 17.92], [8.362, 2.306, 6.537], [10.028, 2.557, 10.119], [4.749, 7.971, 5.128], [0.517, 7.113, 5.666], [4.431, 6.442, 5.513], [9.382, 9.01, 9.637], [0.293, 8.938, 7.665], [8.566, 6.512, 11.416], [5.069, 9.499, 5.586], [0.536, 2.842, 17.818], [6.43, 2.0, 19.825], [8.773, 0.405, 18.314], [3.726, 9.119, 22.173], [4.843, 7.37, 22.462], [6.208, 0.368, 23.934], [5.168, 2.343, 18.295], [3.724, 5.624, 22.174], [4.841, 0.369, 22.46], [10.42, 5.638, 18.209], [8.855, 9.008, 18.959], [7.506, 9.113, 23.563], [3.726, 2.122, 22.172], [0.044, 7.328, 20.38], [8.976, 5.616, 22.174], [6.252, 2.114, 21.976], [8.651, 0.363, 23.985], [3.22, 2.298, 16.734], [1.264, 6.464, 16.935], [2.258, 9.118, 23.567], [0.949, 5.536, 19.922], [3.402, 3.871, 23.986], [2.338, 3.871, 19.637], [10.287, 0.484, 20.321], [8.65, 3.862, 23.984], [4.84, 3.872, 22.46], [8.655, 7.365, 23.991], [7.503, 2.113, 23.56], [0.427, 9.615, 16.103], [2.594, 1.221, 19.374], [0.858, 1.292, 15.625], [2.255, 2.12, 23.562], [3.906, 7.693, 18.344], [0.959, 3.87, 23.936], [8.977, 9.113, 22.173], [0.507, 9.103, 19.554], [5.354, 3.871, 20.291], [10.095, 7.365, 22.465], [10.091, 3.865, 22.461], [1.006, 9.108, 21.983], [7.506, 5.614, 23.563], [0.855, 8.32, 17.693], [6.988, 8.696, 19.842], [3.407, 7.372, 23.993], [0.908, 2.169, 19.763], [7.697, 6.971, 20.254], [2.335, 9.647, 15.314], [4.834, 0.393, 20.353], [6.254, 9.111, 21.979], [6.214, 7.365, 23.936], [3.784, 3.874, 18.298], [4.28, 9.933, 18.045], [6.209, 3.868, 23.934], [2.255, 5.62, 23.566], [2.357, 6.511, 18.885], [1.002, 2.113, 21.978], [6.906, 0.635, 17.23], [4.93, 0.961, 16.686], [6.253, 5.615, 21.978], [10.494, 9.946, 13.851], [1.003, 5.614, 21.98], [10.299, 3.84, 20.329], [7.353, 0.226, 19.905], [3.401, 0.371, 23.984], [8.975, 2.112, 22.17], [2.671, 9.095, 19.64], [0.964, 7.364, 23.941], [0.96, 0.37, 23.935], [0.36, 7.476, 15.409], [6.198, 5.724, 19.876], [5.076, 7.463, 20.23], [10.091, 0.364, 22.461], [5.547, 5.59, 15.666], [6.758, 6.29, 16.789], [8.991, 10.371, 16.244], [1.482, 2.97, 16.118], [8.281, 6.21, 15.778], [9.964, 5.896, 14.313], [8.612, 2.792, 15.914], [0.299, 0.143, 17.995], [1.61, 5.602, 13.503], [8.212, 2.421, 18.898], [4.966, 9.864, 15.49], [1.789, 0.776, 13.692], [3.594, 5.789, 14.837], [7.697, 1.295, 15.469], [3.583, 10.379, 13.256], [8.084, 0.619, 13.744], [7.313, 5.084, 18.168], [4.1, 7.85, 14.058], [2.098, 3.029, 14.118], [2.659, 4.698, 16.683], [9.158, 4.004, 17.619], [1.322, 3.994, 12.561], [8.427, 8.742, 12.629], [4.774, 5.657, 18.327]]}, "structure_after_r2SCAN": {"cell_angstrom": [10.5, 10.5, 29.0], "elements": "Si O O Si O O Si O O O O O O O O O O O Si Si O Si O O O O Si Si O O Si O O Si Si O Si O Si Si O O O O Si Si O O O O O O O Si Si O O O Si Si Si O O Si O O O Si O O O Si O Hf Hf O Hf O O O Hf O O Hf O O O O O O Hf Hf Hf O O O O Hf O Hf Hf O O Hf Hf O O Hf O Hf Hf O Hf O Hf O Hf O O O O O Hf O O Hf O O O Hf O O O O O O O O O O O Hf O Hf O Nb O Nb O Tm O O O O O Tm Tm Nb O O O O O O Tm Nb O O", "tags": "110110010111001001101111011001000100010100000111100100100011011010001010111222122112212221121211222211121221122221121111221122121121211221221112111111111111111111111111", "positions_angstrom": [[4.545, 7.025, 12.576], [3.532, 6.822, 9.41], [6.627, 9.704, 5.151], [0.064, 1.174, 10.842], [5.895, 1.664, 15.342], [6.718, 4.893, 7.344], [4.509, 2.993, 8.058], [5.882, 2.931, 8.905], [7.6, 8.615, 7.442], [10.06, 3.962, 12.83], [7.026, 8.268, 10.153], [1.146, 1.642, 11.958], [5.556, 5.339, 5.007], [1.045, 4.351, 5.668], [3.926, 9.567, 9.523], [8.348, 3.036, 8.008], [1.243, 9.675, 5.282], [7.554, 4.62, 9.947], [3.171, 8.229, 10.104], [0.204, 8.68, 6.058], [4.209, 5.492, 12.799], [9.092, 10.051, 12.965], [3.686, 7.969, 11.59], [1.552, 8.386, 9.979], [4.457, 6.346, 7.127], [9.416, 0.339, 11.588], [7.475, 7.71, 11.626], [7.862, 9.688, 6.227], [9.864, 2.401, 5.971], [10.18, 5.024, 9.607], [4.021, 10.445, 8.167], [7.293, 3.114, 5.559], [2.915, 6.08, 5.034], [0.502, 3.633, 9.521], [3.371, 5.82, 8.19], [4.822, 3.277, 6.478], [7.117, 3.914, 8.588], [0.714, 0.276, 9.651], [1.555, 5.878, 5.924], [8.77, 5.68, 9.972], [3.652, 4.265, 8.607], [3.831, 10.454, 5.047], [1.917, 5.953, 7.505], [3.85, 1.557, 8.257], [6.113, 4.17, 6.006], [3.525, 10.115, 19.478], [8.545, 6.675, 8.726], [3.172, 6.96, 16.572], [6.143, 7.257, 12.389], [1.891, 1.73, 5.9], [5.171, 9.845, 7.186], [1.656, 3.905, 10.662], [8.015, 0.734, 6.716], [0.844, 2.901, 6.404], [3.721, 9.178, 14.559], [9.223, 9.119, 5.549], [2.683, 10.059, 7.332], [0.941, 3.118, 8.018], [0.404, 9.25, 9.228], [8.106, 8.208, 8.922], [2.395, 0.167, 5.845], [0.221, 4.326, 15.877], [6.185, 7.493, 17.975], [8.362, 2.306, 6.537], [10.01, 2.496, 10.121], [4.749, 7.971, 5.128], [0.517, 7.113, 5.666], [4.431, 6.442, 5.513], [9.368, 8.946, 9.642], [0.293, 8.938, 7.665], [8.57, 6.473, 11.393], [5.069, 9.499, 5.586], [0.518, 2.537, 17.871], [6.388, 1.672, 19.886], [8.703, 0.083, 18.346], [3.721, 8.775, 22.234], [4.838, 7.027, 22.522], [6.204, 0.024, 23.995], [5.127, 2.035, 18.357], [3.72, 5.28, 22.234], [4.836, 0.026, 22.52], [10.411, 5.343, 18.277], [8.822, 8.691, 19.014], [7.502, 8.769, 23.623], [3.721, 1.778, 22.232], [0.034, 6.998, 20.441], [8.972, 5.273, 22.234], [6.248, 1.77, 22.036], [8.646, 0.02, 24.045], [3.177, 2.002, 16.782], [1.225, 6.182, 16.993], [2.253, 8.774, 23.627], [0.941, 5.212, 19.978], [3.397, 3.528, 24.046], [2.318, 3.54, 19.674], [10.285, 0.142, 20.382], [8.646, 3.518, 24.044], [4.836, 3.529, 22.52], [8.651, 7.022, 24.051], [7.498, 1.769, 23.621], [0.369, 9.33, 16.13], [2.562, 0.881, 19.408], [0.822, 1.016, 15.654], [2.251, 1.776, 23.622], [3.876, 7.375, 18.386], [0.955, 3.526, 23.996], [8.973, 8.769, 22.234], [0.451, 8.77, 19.597], [5.342, 3.541, 20.358], [10.09, 7.021, 22.526], [10.086, 3.521, 22.521], [1.002, 8.765, 22.043], [7.501, 5.27, 23.623], [0.83, 8.041, 17.727], [6.954, 8.37, 19.912], [3.402, 7.028, 24.053], [0.881, 1.831, 19.805], [7.662, 6.645, 20.317], [2.258, 9.366, 15.309], [4.793, 0.045, 20.412], [6.249, 8.768, 22.039], [6.209, 7.022, 23.996], [3.746, 3.561, 18.324], [4.255, 9.603, 18.103], [6.205, 3.524, 23.994], [2.25, 5.277, 23.626], [2.339, 6.189, 18.929], [0.998, 1.77, 22.038], [6.853, 0.308, 17.274], [4.879, 0.662, 16.753], [6.249, 5.272, 22.038], [10.435, 9.747, 13.813], [0.999, 5.27, 22.04], [10.28, 3.513, 20.375], [7.312, -0.101, 19.958], [3.397, 0.028, 24.045], [8.97, 1.769, 22.23], [2.63, 8.758, 19.687], [0.959, 7.021, 24.001], [0.955, 0.026, 23.996], [0.283, 7.203, 15.466], [6.167, 5.395, 19.938], [5.047, 7.127, 20.285], [10.087, 0.02, 22.521], [5.505, 5.266, 15.693], [6.691, 5.954, 16.859], [8.925, 10.073, 16.252], [1.439, 2.695, 16.162], [8.236, 5.871, 15.882], [9.906, 5.597, 14.397], [8.561, 2.505, 16.027], [0.22, -0.152, 18.024], [1.575, 5.362, 13.61], [8.166, 2.091, 18.961], [4.901, 9.575, 15.554], [1.739, 0.557, 13.708], [3.564, 5.548, 14.845], [7.646, 1.033, 15.53], [3.568, 10.183, 13.322], [8.072, 0.511, 13.77], [7.272, 4.761, 18.244], [4.051, 7.622, 14.066], [2.045, 2.789, 14.161], [2.615, 4.404, 16.717], [9.132, 3.708, 17.73], [1.313, 3.796, 12.594], [8.294, 8.689, 12.601], [4.758, 5.334, 18.357]]}, "notes_on_the_results": {"known_limit": "Where our DFT code holds a lanthanide's 4f shell in the core, it uses pslibrary's PAW files with an added f projector. That projector was set by agreement with VASP, so a repeat in VASP isn't wholly independent. "}, "run_times": ["melt and quench of 2 cells with the learned potential PET-MAD, 64 runs (168 atoms): 2,195 to 6,364 s each on 4 vCPUs (AMD EPYC, Intel Xeon).", "r²SCAN relaxation in our DFT code, 128 runs (168 atoms): 156 to 834 s each on 16 vCPUs (AMD EPYC, Intel Xeon).", "HSE06 single point in our DFT code, 4 runs (168 atoms): 662 to 961 s each on 16 vCPUs (AMD EPYC)."]}